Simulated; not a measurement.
{"series": "Capture at the levels of O_i in bixbyite In₂O₃", "what_changes": "the charge", "about": "These values are gathered from the members' own records, and the series may have further members that aren't given here. A pair of members is compared in the methods that have both. The methods disagree on it if two put it in opposite orders, each by more than any stated margin, and it's otherwise too close to tell if one is within that margin. Signs are counted likewise. A percentage is null where the mean size is within the margin. Agreement between methods doesn't show that they're right.", "quantities": [{"quantity": "the level above the valence band, in eV", "methods_and_checks": ["DFT, in supercells of 120 to 224 sites, with the screened hybrid HSE06, r²SCAN with 1/ε∞ of exact exchange (DD-r²SCAN), the middle-range hybrid HISS and plain r²SCAN. Each has its own band edges and its own curves, along the line between the two charges' minima. A small v is a vacancy. HSE06's levels passed their lab check, missing 55 measured ones, mostly in Si, Ge and GaN, by 0.13 eV on average (10% of the gap), while HISS's and r²SCAN's failed it. HSE06's differences within a host missed by 0.14 eV, nearly their own mean size, its only three in oxides were about 0.4 eV too shallow, and no gate oxide or silicon nitride was checked."], "members": [{"member": "(+2/+1)", "note": "Its own record has further notes. It's outside the gap in r²SCAN.", "HSE06": 0.62, "DD-r²SCAN": 0.89, "HISS": 1.05, "r²SCAN": -0.3}, {"member": "(+1/0)", "HSE06": 1.03, "DD-r²SCAN": 1.46, "HISS": 1.45, "r²SCAN": 0.32}, {"member": "(-1/-2)", "note": "-1 is never the stable charge.", "HSE06": 2.03, "DD-r²SCAN": 2.56, "HISS": 2.45, "r²SCAN": 1.44}], "agreement": {"margin": 0.03, "all methods": {"on_each_pair's_order": {"agree": 3, "disagree": 0}}, "DD-r²SCAN against HSE06": {"on_each_member's_sign": {"agree": 3, "disagree": 0}, "on_each_pair's_order": {"agree": 3, "disagree": 0}, "mean_difference": 0.41, "mean_absolute_difference_as_percent_of_the_mean_size": 33.4, "mean_absolute_difference_in_changes_between_members_as_percent_of_their_mean_size": 18.4}, "HISS against HSE06": {"on_each_member's_sign": {"agree": 3, "disagree": 0}, "on_each_pair's_order": {"agree": 3, "disagree": 0}, "mean_difference": 0.423, "mean_absolute_difference_as_percent_of_the_mean_size": 34.5, "mean_absolute_difference_in_changes_between_members_as_percent_of_their_mean_size": 0.7}, "r²SCAN against HSE06": {"on_each_pair's_order": {"agree": 3, "disagree": 0}, "mean_difference": -0.74, "mean_absolute_difference_as_percent_of_the_mean_size": 60.3, "mean_absolute_difference_in_changes_between_members_as_percent_of_their_mean_size": 23.4}}}, {"quantity": "the mean of the two charges' relaxation energies, in eV", "methods_and_checks": ["DFT, in supercells of 120 to 224 sites, with the screened hybrid HSE06, r²SCAN with 1/ε∞ of exact exchange (DD-r²SCAN), the middle-range hybrid HISS and plain r²SCAN. Each has its own band edges and its own curves, along the line between the two charges' minima. A small v is a vacancy. These missed their lab check: 20 in HSE06, mostly in GaN, were too large by 0.17 eV on average (53% of their mean), as an offset and not a factor, though changes within a host were good to 28%."], "members": [{"member": "(+2/+1)", "note": "Its own record has further notes. HSE06's, DD-r²SCAN's, HISS's and r²SCAN's rest on an extended curve.", "HSE06": 3.03, "DD-r²SCAN": 3.24}, {"member": "(+1/0)", "note": "HSE06's and r²SCAN's rest on an extended curve.", "HSE06": 1.36, "DD-r²SCAN": 1.42, "HISS": 1.55}, {"member": "(-1/-2)", "note": "-1 is never the stable charge.", "HSE06": 1.28, "DD-r²SCAN": 1.38, "HISS": 1.52, "r²SCAN": 0.97}]}, {"quantity": "the classical barrier to capturing an electron, in eV, where the level is in the gap and the curves give one under 2.5", "methods_and_checks": ["DFT, in supercells of 120 to 224 sites, with the screened hybrid HSE06, r²SCAN with 1/ε∞ of exact exchange (DD-r²SCAN), the middle-range hybrid HISS and plain r²SCAN. Each has its own band edges and its own curves, along the line between the two charges' minima. A small v is a vacancy. These missed their lab check: half of 16 in HSE06 were 0.12 to 2.3 eV where the measured activation energy is under 0.09, so a high one doesn't show that the real capture is slow."], "members": [{"member": "(+2/+1)", "note": "Its own record has further notes."}, {"member": "(+1/0)", "HSE06": 0.0, "DD-r²SCAN": 0.03, "HISS": 0.02, "r²SCAN": 0.01}, {"member": "(-1/-2)", "note": "-1 is never the stable charge.", "DD-r²SCAN": 0.05, "HISS": 0.05}]}, {"quantity": "the classical barrier to capturing a hole, in eV, where the level is in the gap and the curves give one under 2.5", "methods_and_checks": ["DFT, in supercells of 120 to 224 sites, with the screened hybrid HSE06, r²SCAN with 1/ε∞ of exact exchange (DD-r²SCAN), the middle-range hybrid HISS and plain r²SCAN. Each has its own band edges and its own curves, along the line between the two charges' minima. A small v is a vacancy. These missed their lab check: half of 16 in HSE06 were 0.12 to 2.3 eV where the measured activation energy is under 0.09, so a high one doesn't show that the real capture is slow."], "members": [{"member": "(+2/+1)", "note": "Its own record has further notes."}, {"member": "(+1/0)", "note": "HSE06's, DD-r²SCAN's and r²SCAN's rest on an extended curve.", "HSE06": 0.01, "DD-r²SCAN": 0.02, "HISS": 0.0, "r²SCAN": 0.07}, {"member": "(-1/-2)", "note": "-1 is never the stable charge. HSE06's, DD-r²SCAN's, HISS's and r²SCAN's rest on an extended curve."}]}]}